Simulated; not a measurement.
{"title": "Diffusion of Rh through V₂AlC, by Al vacancies", "series": ["Guests in V₂AlC, on the Al site", "Rh in conducting carbides, on a metal's site"], "method": "Plane-wave PAW DFT in our DFT code, in a neutral periodic cell of the ideal crystal, of fixed size, at 0 K, with no zero-point energy or spin–orbit coupling. The learned potential PET-OMat-S 1.0 proposed starting structures, and gives none of the values. r²SCAN relaxed them with quicker settings: a 2×2×2 k-mesh, a smearing of 0.2 eV, coarser grids, larger cores for a host's late metals, and plane waves that fade out around 390 eV. r²SCAN's energies are single points at those structures, on a 6×6×5 mesh (interpolated from a coarser one) with that cutoff at 450 eV and a search for lower electronic and magnetic states, and are extrapolated from a smearing of 0.1 eV to none. PBEsol, RPBE and optB86b-vdW gave single points on the coarse mesh, with spin only where r²SCAN has moments and with those structures stretched to each one's own lattice, and take r²SCAN's correction for the mesh.", "search": "The potential found 11 forms and tried 44 paths between them. r²SCAN then made 20 relaxations, screened the saddles that could matter by single points, and made 11 climbing-image elastic bands, from bent starts. No saddle's vibrations were calculated. The search allows one vacancy, within 5.7 Å of the guest, and at most one host atom on a wrong site, so it leaves out clusters of vacancies. This is diffusion through the perfect lattice, while in a real film grain boundaries are often much faster.", "definitions": "The migration barrier is the highest saddle of the lowest path found on which the guest can travel without end, over the defect's lowest form. The pair has to travel as a whole, so the vacancy must also get round the guest, or leave it and come back. A binding energy is positive where the two attract. The activation energies are the highest saddle over the lone guest on its site, with and without the cost of making the vacancy, and hold at low temperature while few guests are paired. But where a vacancy costs less than the binding energy, most guests on these sites are paired in equilibrium, so the one with equilibrium vacancies counts from the pair, and equals the migration barrier. Clusters aren't allowed for. A guest that prefers another sort of site has to pay that difference too. A removed host atom joins its own pure element (body-centred cubic V; face-centred cubic Al; diamond), so energies for different sites aren't for one equilibrium. A relaxation volume is by how much the defect would swell the crystal at a fixed shape (which the bulk modulus also assumes), and directions are on the conventional cell's three axes.", "known_errors": "Against measurements, the main method's activation energies with equilibrium vacancies, taken at a pure element's chemical potential or midway between the two and not at these records' narrower limits, were 51% off on average (2.25 eV, and at worst 101% too high, for Mo in MoSi₂) for 10 cases in TiC, ZrC, NbC, NiAl, MoSi₂, TiSi₂, CoSi₂ and TiN, and 9 were too high. That misses our mark for the values. The other functionals erred alike. The cell's size and the search's limits explain a part. The rest, which wasn't tested, is probably that real samples are off stoichiometry, and diffuse by clusters of defects or along boundaries. So diffusion in a real film may be many decades faster. The barrier wasn't checked apart from the other terms. In tests, a final mesh 1.6 times as dense moved 9 barriers by 0.01 eV on average (0.4% of their size, and 0.03 eV at most), and 21 vacancies' formation energies by 0.03 eV on average (1.4% of their size, and 0.13 eV at most). Cells of twice the size moved 14 barriers by 0.09 eV on average (3.0% of their size, and 0.39 eV at most), and 12 vacancies' formation energies by 0.07 eV on average (2.3% of their size, and 0.29 eV at most). VASP in our DFT code's place moved 7 barriers by 0.01 eV on average (0.3% of their size, and 0.02 eV at most), and 4 vacancies' formation energies by 0.01 eV on average (0.3% of their size, and 0.02 eV at most). The search can miss a lower path or form. Of 53 routes that a test searched again, twice as hard and with other potentials, 4 ended with a saddle or a resting form over 0.1 eV lower, and 2 with one that much higher, by up to 23% of the barrier. Binding energies are less sure in proportion. The denser mesh moved 7 of them by 0.03 eV on average (9% of their size, and 0.06 eV at most), and the larger cells moved 10 by 0.04 eV (10%, and 0.14 eV at most).", "host": {"name": "V₂AlC", "structure": "layered MAX phase", "space_group": "P6_3/mmc (194)", "r²SCAN lattice constants, Å": [2.886, 2.886, 13.119], "r²SCAN bulk modulus, GPa": 185, "supercell": "128 sites, at least 11.54 Å from their images", "formation energy, eV per atom": {"r²SCAN": -0.62, "PBEsol": -0.58, "RPBE": -0.56, "optB86b-vdW": -0.57}}, "values": {"migration barrier, eV": {"r²SCAN": 1.01, "PBEsol": 1.01, "RPBE": 0.92, "optB86b-vdW": 0.93}, "vacancy's formation energy, eV": {"against pure Al": {"r²SCAN": 2.98, "PBEsol": 2.94, "RPBE": 2.66, "optB86b-vdW": 2.86}}, "activation energy with equilibrium vacancies, eV": {"against pure Al": {"r²SCAN": 4.05, "PBEsol": 4.03, "RPBE": 3.65, "optB86b-vdW": 3.87}}, "binding energy of the lowest pair, eV": {"r²SCAN": -0.06, "PBEsol": -0.07, "RPBE": -0.08, "optB86b-vdW": -0.08}, "activation energy at a fixed concentration of vacancies, eV": {"r²SCAN": 1.07, "PBEsol": 1.09, "RPBE": 0.99, "optB86b-vdW": 1.0}, "r²SCAN binding energy of a pair 5.0 Å apart, eV": -0.06, "the path's highest hop that moves the guest": {"in which": "the guest moves 3.04 Å", "its top over the lowest pair, eV": {"r²SCAN": 1.01, "PBEsol": 1.01, "RPBE": 0.92, "optB86b-vdW": 0.93}}, "directions": "That barrier is for travel within the (0 0 1) plane or any equivalent. No way in all three dimensions was established. A vacancy that goes further than 5.7 Å from the guest wasn't tried, and might open more directions at that barrier.", "agreement": "r²SCAN, PBEsol, RPBE and optB86b-vdW put the migration barrier from 0.92 to 1.01 eV, a spread of 9% of r²SCAN's value."}, "rates": {"about": "Each is log₁₀ of a rate in s⁻¹, as ν exp(−E/kT) with that functional's energy. ν is 2.3 THz, the frequency in a sine-shaped well of the limiting hop's r²SCAN height, length and mass. That leaves out the entropy and the number of equivalent hops, which can add two or more decades, and an error of 0.1 eV is 0.75 decades at 400 °C.", "one pair's passages over the highest saddle": {"100 °C": {"r²SCAN": -1.2, "PBEsol": -1.3, "RPBE": -0.0, "optB86b-vdW": -0.2}, "400 °C": {"r²SCAN": 4.8, "PBEsol": 4.8, "RPBE": 5.5, "optB86b-vdW": 5.4}, "800 °C": {"r²SCAN": 7.6, "PBEsol": 7.6, "RPBE": 8.0, "optB86b-vdW": 8.0}}}, "the lowest form, in r²SCAN": {"form": "The guest is on a site of Al, 0.02 Å from its centre. Empty site: Al (5.0 Å from the guest).", "guest's nearest atoms' distances, Å": {"V": [2.73, 2.73, 2.75, 2.75, 2.75, 2.75], "Al": [2.78, 2.78, 2.81, 2.81, 2.81, 2.81]}, "guest's moment, μB": 0.0, "relaxation volume, Å³": -0.1, "atoms around the guest (x y z from it, Å)": "V 1.41 0.82 2.19; V 1.41 0.82 -2.19; V -0.02 -1.66 2.19; V -1.45 0.81 2.19; V -1.45 0.81 -2.19; V -0.02 -1.66 -2.19; Al 1.38 -2.41 0.00; Al -1.39 2.40 0.00; Al 2.81 0.02 0.00; Al 1.43 2.42 0.00; Al -1.42 -2.43 0.00; Al -2.81 -0.02 0.00"}, "the highest saddle, in r²SCAN": {"on a hop in which": "the guest moves 3.04 Å", "guest's nearest atoms' distances, Å": {"V": [2.41, 2.42, 2.98, 2.98, 2.98, 2.98], "Al": [2.44, 2.62]}, "guest's moment, μB": 0.0, "relaxation volume, Å³": -0.2, "atoms around the guest (x y z from it, Å)": "V 0.00 1.02 2.19; V 0.00 1.02 -2.19; Al 0.01 -2.44 0.00; Al 0.00 2.62 0.00; V -1.42 -1.48 -2.16; V -1.42 -1.48 2.16; V 1.43 -1.48 -2.16; V 1.43 -1.48 2.16; C 0.00 -0.65 -3.30; C 0.00 -0.65 3.30"}, "path": {"about": "Energies here are r²SCAN's with the quicker settings, over form A, which is the lowest with the final ones. These hops can be repeated without end, and each round advances the guest by 2.5 Å along [1 -1 0] on average.", "forms": {"A": {"energy, eV": 0.0, "form": "The guest is on a site of Al, 0.02 Å from its centre. Empty site: Al (5.0 Å from the guest)."}, "B": {"energy, eV": 0.01, "form": "The guest is on a site of Al, 0.1 Å from its centre. Empty site: Al (3.0 Å from the guest)."}}, "hops": [{"from": "A", "to": "B", "in which": "an atom of Al moves 2.8 Å", "top, eV": 0.91}, {"from": "B", "to": "B", "in which": "an atom of Al moves 2.4 Å", "top, eV": 0.26}, {"from": "B", "to": "B", "in which": "the guest moves 3.04 Å", "top, eV": 1.01}, {"from": "B", "to": "A", "in which": "an atom of Al moves 2.8 Å", "top, eV": 0.91}]}, "run_times": ["r²SCAN relaxation of the perfect supercell, in our DFT code (128 atoms): 65 s on 16 vCPUs (AMD EPYC).", "r²SCAN single points at the full cutoff, on the fine mesh with a search for lower electronic states, and on the coarse mesh, in our DFT code, 2 runs (127 to 128 atoms): 1,076 to 1,161 s each on 16 vCPUs (AMD EPYC).", "single points in PBEsol, RPBE, optB86b-vdW, in our DFT code, 2 runs (127 to 128 atoms): 137 to 190 s each on 8 vCPUs (AMD EPYC).", "relaxations of a reference crystal or molecule in each functional, in our DFT code, 10 runs (1 to 8 atoms): 5 to 43 s each on 8 vCPUs (AMD EPYC).", "a search for forms and paths with the learned potential PET-OMat-S 1.0, which only proposes structures (127 atoms): 423 s on 8 vCPUs (AMD EPYC).", "a stretch of the search for the lowest path, which is many r²SCAN relaxations and elastic bands, in our DFT code (127 atoms): 296 s on one H100.", "r²SCAN single points at the full cutoff, on the fine mesh with a search for lower electronic states, and on the coarse mesh, in our DFT code, 5 runs (127 to 128 atoms): 44 to 66 s each on one H100.", "single points in PBEsol, RPBE, optB86b-vdW, in our DFT code, 2 runs (127 to 128 atoms): 15 to 26 s each on one H100.", "a search for single sites' forms with the learned potential PET-OMat-S 1.0, which only proposes structures, 2 runs (127 to 128 atoms): 50 to 288 s each on 4 vCPUs (AMD EPYC, Intel Xeon).", "r²SCAN relaxations of one site, in our DFT code, 2 runs (127 to 128 atoms): 174 to 377 s each on 8 vCPUs (AMD EPYC, AMD EPYC 9755)."]}